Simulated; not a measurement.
{"material": "amorphous SiO₂/largely crystalline HfO₂ with an oxide layer of 75% Mg and 25% Ge", "family": "dipole layers between amorphous silica and largely crystalline hafnia", "design": {"dopant": "Ge", "codopant": "Mg", "share": 75}, "added_cations_1e14_per_cm2": {"Ge": 1.81, "Mg": 5.44}, "method": "Learned potentials made this structure. NEP89 quenched the two films, and PET-MAD relaxed them, and then, with every mass set to 25 u, melted the middle of the stack at 5000 K, held it at 3200 K for 4.5 ps, cooled it to 1400 K in 9 ps and then to 100 K, and relaxed it. r²SCAN at 500 eV (PAW, Γ point, dipole correction) then relaxed it for up to 12 steps, towards 0.12 eV/Å. Atoms tagged 0 stayed where the potentials put them, and those tagged 2 moved as one body. The undoped stacks' and crystalline oxides' values were calculated beforehand in the DFT code, with the same PAW files. A threshold shift is the vacuum step of a blank, which is the same stack with a layer of HfO₂, less this stack's.", "check_against_measurements": "This method missed its check: for six elements, differences between mean shifts were 0.32 V off, where 0.25 was allowed and predicting no change gives 0.44. That supports a large change's direction, and not its size. The other quantities are unchecked. No measured shift was compared for Ge.", "limits": "There is no silicon channel, gate metal or fixed charge, and the layer was put at the interface by hand. The potentials have no explicit long-range electrostatics. PET-MAD's energies favour large dipoles more than r²SCAN's do, so it probably exaggerates differences between layers. The slab's free faces can set its gap. The melt's height is fixed by an assumed volume for each oxide, which the added thickness mostly repeats.", "note": "This is one small glass. Its step scatters from glass to glass by 0.6 to 1.2 V, depending on the layer, so only the mean of many is a prediction. A state's shares are as the DFT code divides it among the atoms, and another division would give other shares.", "zero_of_the_shifts": "The blank only adds HfO₂ to HfO₂, which should shift nothing, yet its vacuum step lies 0.26 ± 0.05 V from that of the stack with no layer, for an unknown cause. So the zero of these shifts is unsure by about that much, and those from the blank were mostly more negative than the measured ones.", "threshold_shift_of_all_cells_V": {"mean": -0.305, "standard_error": 0.086, "cells": 127, "mean_from_the_stack_with_no_layer": -0.042}, "r2SCAN": {"vacuum_step_hafnia_less_silica_eV": -2.28, "slab_gap_eV": 3.429, "highest_filled_state_shares": {"O": 0.94, "Si": 0.04, "Hf": 0.01, "Ge": 0.0, "Mg": 0.01}, "lowest_empty_state_shares": {"O": 0.4, "Si": 0.0, "Hf": 0.6, "Ge": 0.0, "Mg": 0.0}, "threshold_shift_V": 0.636, "largest_force_left_eV_per_angstrom": 0.085, "dopants": {"Ge": {"effective_coordination_number": 3.84, "oxygen_bond_angstrom": 1.752, "share_of_its_oxygens_on_Si": 0.12, "share_of_its_oxygens_on_Hf": 0.75}, "Mg": {"effective_coordination_number": 3.89, "oxygen_bond_angstrom": 1.981, "share_of_its_oxygens_on_Si": 0.59, "share_of_its_oxygens_on_Hf": 0.41}}, "Si_O_Si_bridges": 41, "oxygens_on_one_Si": 14, "O_O_bonds": 0}, "structure_from_the_learned_potentials": {"cell_angstrom": [10.5, 10.5, 28.0], "elements": "O O O O O O Si Si Si O O O Si O Si Si Si Si O O O O O Si O O O Si O O Si O O O Si O O O Si O O Si O O O O O Si Si O Si O O O O O Si O O Si O Si O Si Si Si O O Si O O O O Hf Hf O Hf Hf O O Hf O O O Hf O O O O O O O Hf O Hf O O O O O Hf Hf O O O Hf Hf Hf O Hf O Hf O O O Hf O Hf O O O O O Hf O O O O O Hf O O Hf O Hf O O O Hf O O Hf Hf O O O Ge Mg Mg O O Mg O O O O Ge O Mg Mg O Mg", "tags": "110011000000110100011000011101011011011011000001000010111000010101010111122221121222212121222121212221222112111121121212212111122212111111112212111111111111111111", "positions_angstrom": [[0.551, 9.358, 9.749], [2.8, 4.67, 9.84], [2.245, 6.961, 5.865], [9.739, 0.756, 5.078], [0.435, 3.606, 10.537], [7.031, 10.287, 10.126], [4.377, 3.445, 6.646], [8.325, 4.834, 6.427], [2.793, 5.748, 6.793], [3.972, 4.904, 6.014], [1.731, 2.239, 8.716], [9.006, 8.667, 5.406], [3.553, 10.387, 11.549], [4.055, 9.077, 12.423], [6.05, 4.673, 8.654], [7.916, 0.412, 11.414], [5.438, 9.182, 6.482], [8.047, 7.608, 6.203], [8.058, 1.578, 6.849], [2.804, 2.656, 11.299], [3.455, 6.97, 10.897], [2.16, 9.079, 7.616], [0.265, 2.458, 6.655], [9.608, 6.411, 8.438], [4.755, 3.789, 8.207], [6.948, 3.829, 9.682], [0.194, 6.025, 12.472], [0.367, 9.872, 11.248], [3.973, 8.956, 5.807], [7.789, 4.611, 11.966], [6.451, 1.424, 6.727], [7.609, 2.009, 11.435], [5.464, 4.187, 19.158], [10.213, 9.863, 7.285], [9.943, 7.33, 13.067], [0.008, 8.719, 12.337], [1.187, 9.284, 5.208], [5.38, 5.885, 9.525], [4.041, 2.609, 12.331], [9.506, 5.06, 7.539], [9.101, 6.191, 9.974], [2.16, 5.617, 18.35], [5.422, 9.258, 8.126], [1.712, 4.614, 7.265], [3.032, 2.526, 6.532], [6.487, 8.022, 6.076], [5.645, 2.652, 6.015], [3.701, 5.982, 9.61], [9.346, 2.083, 5.989], [3.34, 6.514, 8.106], [2.411, 8.58, 6.08], [6.914, 4.845, 7.273], [4.243, 1.004, 12.504], [8.411, 7.38, 7.812], [9.567, 0.341, 11.205], [7.438, 10.179, 12.711], [1.895, 3.292, 10.086], [0.404, 7.352, 8.209], [8.251, 6.157, 5.49], [1.647, 2.975, 7.287], [6.047, 0.08, 5.923], [4.172, 7.413, 12.31], [5.942, 1.275, 8.26], [6.917, 3.436, 11.271], [10.173, 9.781, 5.664], [5.696, 10.454, 9.207], [8.738, 3.546, 5.505], [4.315, 10.476, 10.114], [0.667, 8.96, 8.229], [5.347, 3.385, 11.765], [1.91, 10.418, 11.579], [3.728, 3.072, 13.884], [7.878, 1.89, 16.858], [2.144, 4.378, 21.389], [9.141, 4.372, 21.395], [0.392, 0.236, 21.098], [0.398, 6.961, 22.491], [7.31, 8.315, 18.759], [5.826, 6.921, 18.191], [7.395, 5.487, 21.111], [9.012, 0.156, 17.237], [7.395, 0.238, 21.105], [5.647, 5.817, 22.922], [0.377, 2.958, 20.907], [3.894, 1.708, 22.49], [9.144, 5.107, 15.665], [2.142, 0.568, 22.908], [1.532, 4.537, 14.85], [5.641, 3.006, 22.875], [9.165, 1.536, 19.026], [2.152, 8.261, 22.854], [3.911, 8.21, 20.902], [0.388, 1.709, 22.49], [0.14, 3.63, 17.133], [3.902, 6.963, 22.49], [0.169, 7.431, 14.526], [9.148, 8.258, 22.868], [7.416, 9.447, 17.233], [2.148, 5.821, 22.914], [2.136, 3.008, 22.857], [5.648, 9.623, 21.386], [0.334, 7.974, 18.834], [9.144, 0.563, 22.915], [3.897, 0.238, 21.096], [5.652, 8.259, 22.865], [7.496, 2.638, 18.799], [4.025, 9.21, 14.939], [5.647, 4.372, 21.398], [0.426, 1.034, 17.257], [4.205, 2.56, 18.818], [2.111, 4.166, 19.111], [5.468, 5.159, 17.221], [5.639, 0.563, 22.913], [5.869, 8.516, 14.82], [2.127, 9.344, 19.139], [7.391, 1.709, 22.497], [9.426, 2.82, 14.614], [9.143, 9.622, 21.388], [4.546, 3.202, 16.769], [9.15, 5.816, 22.919], [3.902, 2.959, 20.909], [3.689, 8.842, 16.982], [3.899, 5.485, 21.106], [2.046, 10.31, 17.282], [4.388, 0.625, 15.521], [7.412, 4.285, 17.478], [2.263, 6.879, 19.372], [9.135, 3.006, 22.873], [7.39, 2.956, 20.912], [2.146, 9.627, 21.382], [9.202, 9.36, 19.229], [0.394, 5.484, 21.105], [4.028, 7.958, 18.749], [3.512, 5.858, 17.483], [0.474, 2.457, 18.721], [9.236, 4.07, 19.294], [6.292, 5.25, 15.418], [5.812, 1.538, 18.908], [9.322, 5.244, 17.676], [0.724, 6.113, 17.717], [0.392, 8.209, 20.905], [7.4, 6.963, 22.497], [7.702, 3.415, 15.477], [7.401, 8.207, 20.907], [2.068, 9.898, 15.27], [9.135, 10.179, 15.337], [0.046, 3.949, 15.306], [1.644, 6.181, 13.892], [0.273, 9.228, 15.074], [0.401, 9.02, 17.168], [3.367, 7.163, 13.73], [6.584, 6.776, 14.103], [6.292, 2.439, 14.566], [8.924, 6.966, 18.543], [5.534, 9.208, 19.324], [8.319, 7.239, 13.064], [4.662, 2.308, 15.163], [2.476, 1.552, 18.499], [9.75, 4.82, 11.269], [7.431, 6.496, 11.337], [5.684, 6.86, 12.336], [7.447, 9.703, 14.499]]}, "structure_after_r2SCAN": {"cell_angstrom": [10.5, 10.5, 28.0], "elements": "O O O O O O Si Si Si O O O Si O Si Si Si Si O O O O O Si O O O Si O O Si O O O Si O O O Si O O Si O O O O O Si Si O Si O O O O O Si O O Si O Si O Si Si Si O O Si O O O O Hf Hf O Hf Hf O O Hf O O O Hf O O O O O O O Hf O Hf O O O O O Hf Hf O O O Hf Hf Hf O Hf O Hf O O O Hf O Hf O O O O O Hf O O O O O Hf O O Hf O Hf O O O Hf O O Hf Hf O O O Ge Mg Mg O O Mg O O O O Ge O Mg Mg O Mg", "tags": "110011000000110100011000011101011011011011000001000010111000010101010111122221121222212121222121212221222112111121121212212111122212111111112212111111111111111111", "positions_angstrom": [[0.598, 9.331, 9.752], [2.794, 4.645, 9.837], [2.245, 6.961, 5.865], [9.739, 0.756, 5.078], [0.509, 3.51, 10.664], [7.022, 10.252, 10.113], [4.377, 3.445, 6.646], [8.325, 4.834, 6.427], [2.793, 5.748, 6.793], [3.972, 4.904, 6.014], [1.731, 2.239, 8.716], [9.006, 8.667, 5.406], [3.574, 10.485, 11.424], [4.157, 9.117, 12.143], [6.05, 4.673, 8.654], [7.942, 0.417, 11.352], [5.438, 9.182, 6.482], [8.047, 7.608, 6.203], [8.058, 1.578, 6.849], [2.947, 2.559, 11.185], [3.457, 6.933, 10.86], [2.16, 9.079, 7.616], [0.265, 2.458, 6.655], [9.608, 6.411, 8.438], [4.755, 3.789, 8.207], [7.042, 3.941, 9.679], [0.41, 6.181, 12.262], [0.42, 9.978, 11.187], [3.973, 8.956, 5.807], [7.875, 4.563, 12.035], [6.451, 1.424, 6.727], [7.666, 2.013, 11.309], [5.948, 4.391, 18.648], [10.213, 9.863, 7.285], [10.116, 7.403, 12.944], [0.172, 8.884, 12.363], [1.187, 9.284, 5.208], [5.365, 5.875, 9.501], [4.15, 2.591, 12.242], [9.506, 5.06, 7.539], [9.149, 6.148, 9.967], [2.579, 5.88, 17.807], [5.422, 9.258, 8.126], [1.712, 4.614, 7.265], [3.032, 2.526, 6.532], [6.487, 8.022, 6.076], [5.645, 2.652, 6.015], [3.696, 5.943, 9.578], [9.346, 2.083, 5.989], [3.34, 6.514, 8.106], [2.411, 8.58, 6.08], [6.914, 4.845, 7.273], [4.324, 0.97, 12.501], [8.411, 7.38, 7.812], [9.582, 0.362, 11.093], [7.495, 10.251, 12.69], [1.932, 3.245, 10.084], [0.404, 7.352, 8.209], [8.251, 6.157, 5.49], [1.647, 2.975, 7.287], [6.047, 0.08, 5.923], [4.337, 7.466, 12.112], [5.942, 1.275, 8.26], [7.007, 3.447, 11.23], [10.173, 9.781, 5.664], [5.711, 10.463, 9.178], [8.738, 3.546, 5.505], [4.305, 10.628, 10.004], [0.667, 8.96, 8.229], [5.431, 3.366, 11.651], [1.951, 10.539, 11.493], [3.89, 3.121, 13.754], [8.428, 2.144, 16.305], [2.61, 4.623, 20.808], [9.607, 4.616, 20.814], [0.858, 0.481, 20.516], [0.864, 7.206, 21.909], [7.754, 8.581, 18.156], [6.298, 7.163, 17.631], [7.862, 5.732, 20.529], [9.608, 0.394, 16.716], [7.862, 0.483, 20.523], [6.113, 6.062, 22.34], [0.843, 3.203, 20.325], [4.36, 1.953, 21.909], [9.496, 5.218, 15.045], [2.608, 0.813, 22.326], [1.876, 4.606, 14.266], [6.107, 3.251, 22.293], [9.694, 1.782, 18.48], [2.619, 8.506, 22.272], [4.378, 8.455, 20.32], [0.855, 1.954, 21.908], [0.542, 3.874, 16.546], [4.368, 7.208, 21.908], [0.367, 7.521, 14.39], [9.614, 8.503, 22.286], [7.899, 9.723, 16.619], [2.614, 6.066, 22.332], [2.602, 3.253, 22.275], [6.114, 9.868, 20.804], [0.783, 8.235, 18.233], [9.61, 0.808, 22.334], [4.363, 0.483, 20.514], [6.118, 8.504, 22.284], [8.012, 2.875, 18.21], [4.29, 9.337, 14.451], [6.113, 4.617, 20.816], [0.96, 1.368, 16.631], [4.704, 2.711, 18.332], [2.509, 4.434, 18.559], [5.901, 5.376, 16.754], [6.105, 0.808, 22.332], [6.136, 8.694, 14.586], [2.603, 9.616, 18.583], [7.858, 1.954, 21.916], [9.739, 2.964, 13.958], [9.609, 9.867, 20.807], [4.864, 3.499, 16.412], [9.617, 6.061, 22.338], [4.368, 3.204, 20.327], [3.934, 8.917, 16.434], [4.366, 5.73, 20.524], [2.573, 10.632, 16.709], [4.422, 0.85, 15.627], [7.838, 4.493, 16.894], [2.67, 7.129, 18.843], [9.601, 3.251, 22.292], [7.856, 3.201, 20.331], [2.612, 9.872, 20.8], [9.642, 9.604, 18.662], [0.86, 5.729, 20.523], [4.452, 8.167, 18.187], [3.966, 6.118, 17.006], [0.972, 2.742, 18.148], [9.688, 4.357, 18.701], [6.611, 5.358, 14.907], [6.345, 1.747, 18.34], [9.74, 5.49, 17.032], [1.164, 6.365, 17.138], [0.858, 8.454, 20.323], [7.866, 7.208, 21.915], [8.018, 3.582, 14.854], [7.868, 8.452, 20.326], [2.422, 10.093, 14.67], [9.59, 10.477, 14.825], [0.384, 4.023, 14.713], [1.884, 6.382, 13.661], [0.638, 9.43, 14.472], [0.831, 9.361, 16.642], [3.648, 7.307, 13.606], [6.816, 7.013, 13.824], [6.506, 2.396, 14.35], [9.361, 7.24, 17.87], [5.975, 9.448, 18.726], [8.515, 7.276, 12.835], [4.896, 2.412, 14.985], [2.914, 1.807, 18.063], [9.879, 4.825, 11.3], [7.578, 6.47, 11.192], [5.855, 6.981, 12.085], [7.716, 9.953, 14.525]]}, "run_times": ["melt and quench of 2 cells with the learned potential PET-MAD, 64 runs (162 atoms): 1,965 to 5,062 s each on 4 vCPUs (AMD EPYC, Intel Xeon).", "r²SCAN relaxation, 128 runs (162 atoms): 95 to 1,274 s each on 16 vCPUs (AMD EPYC, Intel Xeon).", "HSE06 single point, 3 runs (162 atoms): 422 to 584 s each on 16 vCPUs (AMD EPYC)."]}